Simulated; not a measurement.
{"formula": "Fe6Al2B", "space_group": "Fm-3m", "property": "magnetic ground state among collinear orders", "method": {"name": "r²SCAN", "program": "dft", "known_error": "On metals of V to Ni other than oxides and halides in our tests, it told rightly whether a magnet has a net moment or is an antiferromagnet in 82 of 96, made strong magnets' net moments 14% too large on average, and gave moments to 13 of 22 that have no magnetic order. Its competing phases and elements may have used any of our builds. Put on one zero, their energies agreed within 0.13 meV per atom in nine of ten, but about one magnetic run in fifty ended in another state."}, "notes": ["The moments are spins alone, and a site's is that within a sphere whose radius is about 0.4 of its atom's shortest bond.", "Moments that are too large can reverse the polarisation's sign, as they do in iron.", "r²SCAN puts the magnetic metals Cr, Fe and Co too low in energy beside many of their compounds, so one that has been made can seem unstable, most of all where that element is among its competing phases.", "In our tests r²SCAN made most magnetic metals' net moments too large, a few by over half. A weak moment can be several times too large, and even a large one may not be real."], "caution": "Some of these results are doubtful; see the notes after them.", "values": {"magnetic_order": "ferromagnetic", "kind_of_order_is_decided_in_this_method": true, "net_moment_μB_per_formula_unit": 14.44, "magnetisation_T": 1.59, "site_moments_μB": {"Fe": 2.43, "Al": -0.14, "B": -0.23}, "spin_polarisation_at_fermi_level_percent": -62, "list_of_orders": [{"order": "parallel spins", "energy_meV_per_magnetic_atom": 0}, {"order": "spins opposed in none of the Fe–Fe pairs at 2.50 Å and 2/3 at 2.81 Å", "energy_meV_per_magnetic_atom": 68}, {"order": "spins opposed in none of the Fe–Fe pairs at 2.50 Å and half at 2.81 Å", "energy_meV_per_magnetic_atom": 74}, {"order": "spins opposed in 1/3 of the Fe–Fe pairs at 2.50 Å and 1/3 at 2.81 Å", "energy_meV_per_magnetic_atom": 129}]}, "structure": {"cell": {"a": 7.506}, "sites": [["Fe", "24e", 0.2645, 0, 0], ["Al", "8c", 0.25, 0.25, 0.25], ["B", "4a", 0, 0, 0]], "relaxed_in": "r²SCAN", "starting_structure": "a calculated one from the Alexandria database"}, "ground_state": {"method": "r²SCAN", "program": "dft", "energy_above_hull_meV_per_atom": 151}, "notes_on_the_results": {"notes": ["By their coarse meshes of k-points, the list's energies can be several meV off.", "The polarisation is averaged over about 0.1 eV, and is negative since it favours the minority spin.", "This is the lowest state found from 11 collinear starts. The list's distances and energies, per Fe, are from rougher runs with fewer k-points, on the structure relaxed from parallel spins. With the two compared states relaxed and with the full k-points, the best other state of short period (spins opposed in 1/3 of the pairs at 2.50 Å and 1/3 at 2.81 Å) lies 103 meV per Fe higher. An order that turns over less often, as with two layers up and two down, or unevenly, as with one spin in four, lies closer to parallel spins, at +66 meV per Fe with the full k-points, but isn't counted as the best other state. The list leaves out further states, from +167 up."]}}